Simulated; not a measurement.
{"formula": "C13H17BrO5S", "space_group": "P2_1", "property": "refractive index and optical absorption", "method": {"name": "r²SCAN+rVV10 by independent particles, moved to HSE06's gap, without excitons, local fields, phonons or spin–orbit coupling", "program": "dft", "known_error": "In our tests on three crystals of molecules or rare-gas atoms the refractive index was 6 to 9% too high, partly because their relaxed cells are denser than the measured ones."}, "notes": ["Local fields, which are strong in a molecule or a molecular ion, would lower the index most along its bonds, and can halve the birefringence, though they hardly changed a carbonate's.", "The onsets rest on HSE06's gap, which is too narrow in such crystals, and leave out excitons, which lower a real edge and so take back much of that error, or reverse it. In our two tests, that gap lay 0.3 and 0.4 eV above the measured edge of absorption.", "Coordinates of k are in the reciprocal axes of the conventional cell.", "The remaining notes are on the crystal's structure and ground state.", "In a crystal of molecules, the gap in r²SCAN+rVV10 was typically 35 to 45% narrower than by G₀W₀ in our tests."], "structure": {"cell": {"a": 10.219, "b": 6.939, "c": 10.483, "beta": 103.7}, "sites": [["C", "2a", 0.0463, 0, 0.0738], ["C", "2a", 0.0926, 0.9884, 0.209], ["C", "2a", 0.1263, 0.2799, 0.5345], ["C", "2a", 0.1279, 0.93, 0.9952], ["C", "2a", 0.2174, 0.9064, 0.2636], ["C", "2a", 0.2518, 0.8435, 0.0478], ["C", "2a", 0.2593, 0.3766, 0.596], ["C", "2a", 0.2693, 0.5736, 0.5369], ["C", "2a", 0.2958, 0.8321, 0.1834], ["C", "2a", 0.2801, 0.2053, 0.8194], ["C", "2a", 0.2944, 0.3899, 0.7454], ["C", "2a", 0.3704, 0.3416, 0.1717], ["C", "2a", 0.3623, 0.223, 0.9607], ["H", "2a", 0.0304, 0.0434, 0.2712], ["H", "2a", 0.0514, 0.5605, 0.971], ["H", "2a", 0.0453, 0.357, 0.565], ["H", "2a", 0.1076, 0.2874, 0.428], ["H", "2a", 0.1235, 0.13, 0.5647], ["H", "2a", 0.1901, 0.6651, 0.5588], ["H", "2a", 0.2542, 0.9004, 0.3693], ["H", "2a", 0.2286, 0.499, 0.7731], ["H", "2a", 0.2541, 0.5639, 0.4307], ["H", "2a", 0.2984, 0.4048, 0.2207], ["H", "2a", 0.3131, 0.7873, -0.015], ["H", "2a", 0.3179, 0.0807, 0.7755], ["H", "2a", 0.366, 0.6422, 0.5789], ["H", "2a", 0.3919, 0.7656, 0.2266], ["H", "2a", 0.4046, 0.202, 0.2141], ["H", "2a", 0.3972, 0.4443, 0.7796], ["H", "2a", 0.4558, 0.4368, 0.1748], ["O", "2a", 0.0632, 0.4944, 0.2155], ["O", "2a", 0.1376, 0.1808, 0.8111], ["O", "2a", 0.1472, 0.8349, 0.7595], ["O", "2a", 0.2972, 0.3167, 0.0366], ["O", "2a", 0.4765, 0.1626, -0.0055], ["S", "2a", 0.0795, 0.9698, 0.826], ["Br", "2a", 0.4035, 0.2103, 0.5462]], "relaxed_in": "r²SCAN+rVV10", "starting_structure": "a measured one from the Crystallography Open Database"}, "values": {"refractive_index_at_long_wavelengths": 1.68, "electronic_permittivity": 2.83, "refractive_index_at_589_nm": 1.71, "refractive_index_at_589_nm_by_polarisation": {"along b": 1.62, "at 51° from a": 1.74, "at 37° from c": 1.76}, "birefringence_at_long_wavelengths": 0.124, "birefringence_at_589_nm": 0.138, "abbe_number": 35, "onset_of_direct_absorption_at_1_per_μm_eV": 5.26, "onset_above_band_gap_eV": 0.14, "onset_of_direct_absorption_at_10_per_μm_eV": 5.31, "direct_absorption_at_589_nm_per_μm": 0, "efficiency_of_an_ideal_solar_cell_0.5_μm_thick_by_direct_absorption_percent": 0.0}, "ground_state": {"method": "r²SCAN+rVV10", "program": "dft", "energy_above_hull_meV_per_atom": 203, "magnetic_order": "none"}, "notes_on_the_results": {"notes": ["Every transition is moved up by 0.80 eV, which makes the least direct gap 5.12 eV, as in HSE06. That is also its band gap.", "The transition across r²SCAN+rVV10's least direct gap, at the zone-boundary point k = (0.5, 0, 0), is weak: its Kane energy 2|p|²/m is 0.05 eV, as a mean over polarisations. The first transition at that point whose mean Kane energy is 1 eV or more lies 0.45 eV higher.", "Some polarisation reaches 1 per μm at 5.13 eV, and at 5.29 eV all of them do, a spread of 0.16 eV. The first polarisation lies along b and the last at 29° from a, 90° apart. In between, the strongest absorption falls back to 1.5 per μm, at 5.25 eV.", "Up to 12 eV, the mean ε₂, smoothed by 0.1 eV, has peaks of 2.8 at 5.5 eV and 2.7 at 7.8 eV."]}, "run_times": {"this_property": ["HSE06 single point with band energies (74 atoms, 12 k-points, bands at 6 k-points): 52 s on 32 vCPUs (Intel Xeon).", "r²SCAN+rVV10 single point with independent-particle optics (74 atoms, 24 k-points, 288 bands, k·p interpolation between the k-points): 2.5 min on 16 vCPUs (Intel Xeon).", "r²SCAN+rVV10 single point with independent-particle optics (74 atoms, 24 k-points, 1 k-point for the optics, 111 empty bands): 1.7 min on 16 vCPUs (Intel Xeon).", "Together these used 94 vCPU-minutes."]}}